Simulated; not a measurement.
{"material": "amorphous Si₄₀La₃₇Al₂₃ oxide", "nominal_atomic_percent": {"Al": 8.52, "La": 13.7, "O": 62.96, "Si": 14.81}, "how_its_cells_were_made": "The learned potential PET-MAD-S 1.6 cooled 6 melts of about 99 atoms (starting temperature 3900 to 4400 K) at 85 to 96 K/ps, with its pressure corrected to DFT's, to 45% of their starting temperature, and then to 300 K in a few ps. VASP, in r²SCAN+rVV10 without spin, then relaxed each glass's atoms and volume at 0 K. Springs kept the hot anions from pairing. So fast a quench leaves more disorder than a real glass has, and the composition may really crystallise or unmix.", "cell": "Number 6 of 6. One cell's values scatter about the glass's.", "atoms_in_the_cell": {"Al": 9, "La": 13, "O": 61, "Si": 14}, "structure": {"method": "A learned potential's quench, last relaxed in r²SCAN+rVV10 by our DFT code.", "cubic_cell_side_angstrom": 10.951, "positions_angstrom": {"Al": [[7.28, 1.23, 4.3], [5.62, 10.78, 7.67], [7.24, 8.2, 6.87], [10.62, 1.44, 0.45], [4.19, 8.45, 7.07], [8.63, 3.04, 2.28], [6.53, 9.16, 4.36], [2.56, 2.48, 3.92], [4.4, 0.16, 4.94]], "La": [[5.45, 3.7, 4.23], [1.19, 10.55, 6.19], [7.65, 10.55, 1.36], [9.64, 6.34, 8.08], [9.69, 8.86, 3.9], [4.44, 7.18, 3.96], [3.37, 7.34, 10.43], [2.92, 10.5, 1.89], [6.7, 3.25, 9.72], [7.27, 6.4, 1.65], [10.35, 3.14, 5.74], [2.97, 4.46, 7.24], [9.67, 9.95, 9.19]], "O": [[0.3, 8.32, 5.64], [7.53, 10.54, 3.76], [3.73, 0.95, 0.33], [5.39, 4.37, 7.99], [4.94, 5.52, 5.74], [9.52, 5.94, 0.78], [0.78, 2.51, 3.84], [6.45, 8.05, 2.95], [10.4, 7.72, 10.01], [8.16, 2.0, 8.25], [8.35, 1.85, 5.57], [6.42, 1.23, 0.23], [1.23, 5.88, 6.38], [7.05, 6.45, 7.33], [5.61, 8.34, 5.88], [10.0, 3.05, 0.85], [5.24, 0.93, 8.95], [2.26, 5.68, 9.33], [2.85, 0.75, 4.3], [2.45, 0.55, 8.65], [0.81, 0.92, 1.76], [4.41, 6.8, 7.85], [0.3, 1.41, 9.78], [0.86, 9.57, 8.28], [4.63, 5.28, 2.42], [5.22, 9.86, 10.76], [2.47, 4.68, 0.8], [8.73, 8.31, 7.84], [9.36, 3.98, 3.64], [7.95, 4.11, 0.96], [2.86, 8.05, 5.87], [4.25, 10.43, 6.59], [7.15, 5.34, 3.92], [7.19, 10.85, 6.92], [8.7, 4.65, 9.54], [3.55, 2.95, 2.53], [5.64, 1.39, 4.98], [9.43, 1.44, 2.72], [9.35, 6.62, 3.54], [5.98, 9.06, 8.32], [3.17, 3.43, 5.21], [7.94, 8.53, 5.29], [3.35, 8.98, 8.6], [9.34, 8.41, 1.48], [5.75, 7.33, 10.53], [2.1, 9.56, 10.71], [0.81, 7.09, 1.27], [1.12, 9.15, 2.92], [7.12, 2.41, 3.02], [9.87, 0.34, 7.05], [3.18, 7.89, 1.94], [10.88, 0.13, 4.35], [2.27, 3.15, 9.52], [4.83, 9.83, 3.84], [1.15, 2.41, 7.32], [9.22, 5.15, 5.87], [7.68, 9.16, 10.37], [0.13, 4.61, 10.26], [1.77, 6.8, 3.9], [9.41, 0.24, 0.22], [4.92, 3.89, 0.22]], "Si": [[2.17, 9.94, 9.16], [6.2, 8.77, 9.95], [1.65, 7.71, 2.51], [1.47, 7.22, 5.51], [8.75, 5.36, 4.3], [8.38, 1.01, 7.01], [9.5, 4.44, 0.03], [10.27, 7.39, 0.62], [1.73, 4.51, 10.3], [5.08, 0.59, 10.54], [0.01, 1.2, 3.17], [3.93, 4.14, 1.43], [1.49, 1.88, 8.83], [5.58, 5.81, 7.24]]}}, "density": {"method": "The volume that VASP's r²SCAN+rVV10 gave after the learned potential's quench.", "known_error": "It was 4% from the measured density (root mean square) in 45 oxide glasses and dense films.", "g_per_cm3": 4.32}, "thermal_conductivity": {"method": "Calculated by the harmonic theory of Allen and Feldman, in r²SCAN+rVV10 without spin, by our plane-wave PAW DFT code. That relaxed the cell's atoms again at its volume, to 0.003 eV/Å, and found its force constants by perturbation theory, at 500 eV and Γ. They were interpolated to 4×4×4 wavevectors, with the long-ranged forces of the Born charges. A mode's diffusivity sums its couplings to the others by the heat flux, and we gave that sum's delta function a Gaussian's standard deviation of 1.3 meV, which is four spacings of the lower half of the modes. The modes have Bose–Einstein statistics, and the structure is frozen at every temperature. Anharmonicity, the long free paths of sound waves, any electrons' heat and a film's interfaces are left out.", "known_error": "It usually reads low, and it failed its check on films. For about 55 bulk oxide glasses at room temperature, it gave a median 0.8 of the measured value, and 0.65 to 1.1 for eight in ten. About a quarter of those were measured as diffusivities, which we multiplied by our own heat capacities. For 19 oxide and nitride films the median was 0.8 too, but that range was 0.5 to 1.6, and it predicted the changes between one laboratory's films no better than assuming none. In–Zn and In–Ga–Zn oxides read 0.45 to 0.75, and no oxide of Hf or Zr could be checked. Other temperatures are nearly unchecked, and the cold values can be much lower still, as Si₃N₄'s was at 100 K.", "at_300_k_w_per_m_k": 0.645, "along_x_y_and_z_at_300_k_w_per_m_k": [0.642, 0.624, 0.67], "by_temperature_w_per_m_k": {"100 K": 0.348, "150 K": 0.461, "200 K": 0.542, "250 K": 0.601, "300 K": 0.645, "400 K": 0.705, "500 K": 0.741, "600 K": 0.763}}, "dielectric_response": {"method": "Perturbation theory in r²SCAN+rVV10 by our DFT code, on a shifted 2×2×2 mesh, with the ions' part from the harmonic modes at Γ. One soft mode can dominate that part in a cell.", "known_error": "These weren't themselves checked against measurements. In 356 oxide cells both constants were a median 2% above those of a method in VASP, whose static constant erred by about 25% against measured oxides. That one was 1.6 to 1.8 times too high for five of nine films with much La or Zr, and only 0.4 to 0.6 of the four highest measured constants, those of Nb₂O₅, SrTa₂O₆, LaLuO₃ and a bismuth borate.", "electronic_dielectric_constant": 3.16, "static_dielectric_constant": 13.2, "mean_born_charges_e": {"Al": 2.83, "La": 4.0, "O": -2.0, "Si": 3.19}}, "run_times": ["r²SCAN+rVV10 relaxation, perturbation theory with a field and Allen–Feldman sums in our DFT code (97 atoms): 505 s on 16 vCPUs (AMD EPYC)."]}